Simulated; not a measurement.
{"formula": "NaLaGa4S8", "space_group": "Fddd", "property": "point defect", "of": {"defect": "Na vacancy"}, "method": {"name": "DD-RSH-CAM supercell at one k-point, with the atoms held where r²SCAN left them after a search in PBEsol, and corrected for its size", "program": "VASP 6.6.1, with our DFT code for the band gap and the permittivities, and pydefect 0.10.1 for the correction"}, "notes": ["Charges from +3 to −1 were calculated, in a supercell of 56 atoms whose images lie 11.9 Å apart. There, at one mean-value k-point, away from Γ, VASP relaxed 14 defect structures with PBEsol, and then, with r²SCAN, the best at each charge that the defect held. A relaxation stops, often at its first step in the second functional, once it is predicted to gain under 4 meV more in the first or 8 meV in the second, and that gain is counted. One that runs out of steps may have up to 50 meV left. The size correction (after Kumagai and Oba) uses a static permittivity of 9.1 to 11.0 by axis.", "The remaining notes are on the crystal's structure and ground state.", "The gap in r²SCAN is typically 20 to 30% too narrow, by our tests."], "caution": "Some of these results are doubtful; see the notes after them.", "values": {"host_band_gap_eV": 3.83, "stable_charges": [1, 0, -1], "further_charges_may_be_stable": true, "transition_levels": [{"charges": "+1/0", "above_valence_band_eV": 0.53, "below_conduction_band_eV": 3.3}, {"charges": "0/-1", "above_valence_band_eV": 0.56, "below_conduction_band_eV": 3.28}]}, "structure": {"origin_choice": 2, "cell": {"a": 12.205, "b": 20.365, "c": 20.518}, "sites": [["Na", "16g", 0.125, 0.125, 0.3719], ["La", "8a", 0.125, 0.125, 0.125], ["La", "8b", 0.125, 0.125, 0.625], ["Ga", "32h", 0.0855, 0.3047, 0.2501], ["Ga", "32h", 0.1244, 0.2612, 0.7522], ["S", "32h", 0.0034, 0.3438, 0.4974], ["S", "32h", 0.0022, 0.0016, 0.0838], ["S", "32h", 0.0042, 0.0019, 0.5834], ["S", "32h", 0.0149, 0.0802, 0.751]], "relaxed_in": "r²SCAN", "starting_structure": "a calculated one from the Materials Project"}, "ground_state": {"method": "r²SCAN", "program": "our DFT code", "energy_above_hull_meV_per_atom": 0, "magnetic_order": "none"}, "notes_on_the_results": {"notes": ["VASP then ran DD-RSH-CAM on three of the defect's structures and on the perfect cell, with the atoms held. Those are the states that were stable in r²SCAN or might become so, and the hybrid hasn't tested any other charge. The valence-band top is the perfect cell's highest level, moved by r²SCAN's step from its k-point to the true top, and the gap of 3.8 eV is DD-RSH-CAM's by our DFT code. DD-RSH-CAM's share of exact exchange falls from 100% at short range to 19% at long range, which is the inverse of the crystal's electronic permittivity, and is half way between at 0.4 Å.", "As the Fermi level rises through the gap, the defect's charge goes from +1 to 0, then −1. (+1/0) lies 0.53 eV above the valence-band top and 3.30 eV below the conduction-band bottom. (0/−1) lies 0.56 eV above the valence-band top and 3.28 eV below the conduction-band bottom.", "Counting from the valence-band top, the study from r²SCAN's energies, in HSE06's gap of 3.2 eV, has (0/−1) at 0.52 eV. That puts (0/−1) 2.70 eV below HSE06's conduction-band bottom. That study's energy at a charge of 0 isn't plain r²SCAN's, whose self-interaction tends to spread a carrier. The trapped hole's energy is taken from its orbital, as calculated in the same structure without that carrier.", "At a charge of −1, its 8 nearest S (at first 3.06 to 3.16 Å away) move about 0.05 Å outwards. At a charge of 0, with one unpaired electron and 50% of the atoms' spin on one S, its 8 nearest S (at first 3.06 to 3.16 Å away) move about 0.05 Å outwards. At a charge of +1, its 8 nearest S (at first 3.06 to 3.16 Å away) move by up to 0.1 Å outwards and 0.4 Å inwards, and two S have formed a bond of 2.11 Å.", "With self-interaction taken out, the study in r²SCAN traps a hole 0.52 eV from the valence-band top, at a charge of 0. Methods can differ by half an eV or more on such a carrier, even on one structure.", "Much of the conduction-band bottom lies on La, whose 4f levels r²SCAN misplaces, so the defect's levels are less sure than usual.", "No starting structure put a second hole into the first one's distortion, so a state with two may lie lower than any here, which would deepen its level or add one.", "The charge 0 is stable by only 0.02 eV, which is within this method's error, so it may not be stable at all."], "on_the_method": {"known_error": "This sort of defect wasn't checked systematically, but donors' levels deeper than 0.1 eV were 0.4 eV from measured ones on average, and anion vacancies' 0.2 eV."}}, "run_times": {"this_property": ["Our DFT code, r²SCAN DFPT permittivity and Born charges with their ground state (56 atoms, 16 k-points, further k-points of its own for the field's response): 2.0 min on 16 vCPUs (Intel Xeon).", "Our DFT code, RPA@r²SCAN dielectric matrix at one q-point with its ground state (56 atoms, 1 k-point, 5,319 empty bands, 100 eV screening cutoff): 13 min on 16 vCPUs (Intel Xeon).", "Our DFT code, DD-RSH-CAM single point (56 atoms, 4 k-points): 4.3 min on 32 vCPUs (AMD EPYC).", "Our DFT code, r²SCAN single point (56 atoms, 2×2×2 k-mesh): 27 s on 4 vCPUs (AMD EPYC).", "Our DFT code, HSE06 single point (56 atoms, 4 k-points): 2.7 min on 32 vCPUs (Intel Xeon).", "Our DFT code, r²SCAN single point with band energies (56 atoms, 3×3×3 k-mesh, bands at 4 k-points): 14 s on 16 vCPUs (AMD EPYC).", "Our DFT code, r²SCAN DFPT Γ-point phonons, permittivity and Born charges with their ground state (56 atoms, 16 k-points, further k-points of its own for the field's response): 8.1 min on 16 vCPUs (AMD EPYC).", "pydefect, finite-size charge corrections, 27 runs: 1 to 3 s each on 4 vCPUs (AMD EPYC), summing to 51 s.", "Its runs, timed or not, include those on the perfect crystal, and the semilocal search for the defect's structures."]}}